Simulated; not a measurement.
{"film": "amorphous In–Ga–Zn oxide (In:Ga:Zn = 5:1:6)", "defect": "one H in an oxygen vacancy", "method": "Plane-wave PAW DFT in VASP 6.6.1, with the potentials In_d, Ga_d_GW, Zn, O and H, at 450 eV, in a periodic amorphous cell of about 72 metal atoms, made self-consistent at the one k-point (¼, ¼, ¼). Each run begins with a rough one in PBEsol, which in a charged cell gives a BRMIX warning, as it starts from neutral atoms. Every run is a single point at a structure that r²SCAN relaxed in our DFT code, in a cell that a learned potential had quenched. A defect's structure is a minimum from a search about one site. It needn't be the lowest there, nor its charge the stable one. The cell has one defect for about 100 O, and a uniform background cancels any charge. Its O are matched to the perfect film's by the least movement, which also names any vacant site, and a distance from the defect is from the nearest of that site and its H. r²SCAN and LAK are meta-GGAs, and HSE06 is a screened hybrid. A shift is a core electron's binding energy, as XPS sees it, less its element's mean in the perfect cell. An initial-state shift has no hole, and is that of the depth of r²SCAN's 1s level, for the metals too. A shift with the hole comes from the cost in total energy of taking an electron from one atom's O 1s, In 3d, Ga 2p or Zn 2p shell and out of the cell, while the valence electrons relax, without spin, and the atoms and the other core electrons are held. That cost less the 1s level's depth is set against its mean over eight O, or two atoms of that metal, drawn at random from the perfect cell, and the difference is added to the initial-state shift. A defect's cell is aligned with the perfect one on the levels of the half of the atoms that lie furthest from the defect. The atoms described are any hydroxyl's O, the nearest metal to any H on metal and, where electrons are trapped, the nearby metal or pair of metals whose spheres gain most s electrons in r²SCAN. Beside an H, those must also match the metals that hold the electrons in our DFT code. If that leaves no O or no metal, the most changed one is added, which is that within 4 Å whose 1s level the defect moves most, up or down. In, Ga and Zn count as bonded to O within 2.65, 2.35 and 2.5 Å, and to H within 2.45, 2.2 and 2.25, and H to O within 1.3.", "film's_making": "The film is modelled by 7 cubic, periodic and stoichiometric cells of 162 atoms, with no surface and no hydrogen of their own. A learned potential cooled each from a melt, at 10 K/ps from 1,900 to 700 K, at no pressure. 1 more of this film's cells was dropped for beginning to crystallise. r²SCAN relaxed the cells to zero pressure, though a cube keeps a shear stress of about 1 GPa, and aged them: it put a vacancy (neutral, and +2) or a proton at each O, or a hydride beside each metal atom, relaxed, undid that and relaxed again, and kept any form that was over 0.04 eV lower with no O–O or metal–metal bond. A wider search can still find lower ones. A sputtered or ALD film isn't made so, and its structure may differ.", "known_errors": "An initial-state shift can have the wrong sign beside a defect: in our first 450 or so defects, r²SCAN's hole added 0.4 to 1.0 eV at a hydroxyl, and took 0.3 to 1.0 eV from a metal with trapped electrons, 0.2 ± 0.1 from a hydride's metal and 0.1 ± 0.2 from an O beside a vacancy. Beside a charged defect that was alone, with no free carriers, the shifts would be roughly 0.2 eV higher for each positive charge and lower for each negative one, which can be 100% of them, and that isn't added. The few drawn atoms leave the zero of the shifts with a hole unsure by about 0.04 eV, or 8% of a shift of 0.5 eV. In five defects' cells, a cutoff of 600 eV or four k-points moved r²SCAN's shifts by at most 0.01 eV, or 2% of their mean size. Between gases, such shifts were within about 5% of those of PySCF with all electrons, though each metal had only two or three gases. No larger cell was tried, and no second code has repeated a film.", "lab_check": "Against hydroxyls' measured O 1s shifts in eight crystalline hydroxides and oxyhydroxides, r²SCAN's were 14% (0.16 eV) off on average, mostly too small, which passes our bar of 25%. LAK's and HSE06's were 12% off. In amorphous InGaZnO₄, ZnGa₂O₄ and ZnAl₂O₄, seven separations of O 1s from a metal's line, less the same in that metal's own oxide, were 92% (0.23 eV) off in r²SCAN, which misses that bar, though the sources themselves scatter by 0.1 to 0.3 eV. The shifts of metal–metal bonds in GaSe and InSe had the right sign and were 33% too small, but are too few for a test. No shift at a vacancy or a hydride was checked.", "series": "XPS shifts: single H atoms in oxygen vacancies in amorphous In–Ga–Zn oxide (In:Ga:Zn = 5:1:6)", "cell": {"name": "cell 2, site 133", "atoms_with_no_defect": "In30 Ga6 Zn36 O90", "side_Å": 12.76, "film's_density_g/cm³": 6.14}, "charge": "+1", "hydrogen_is": "H on metal", "metals_about_the_vacant_site_in_the_perfect_film": "In2Zn2", "atoms_within_4_Å_of_the_defect_or_described_below,_by_their_numbers_in_this_cell,_xyz_in_Å": "the vacant site: -0.05 0.21 -0.10; H 161: 0.00 0.00 0.00; Zn 40: 1.24 -1.15 0.07; In 5: -2.04 -0.03 -0.41; In 11: -0.30 0.40 2.09; Zn 51: 0.61 2.53 0.04; O 97: -1.73 1.62 1.17; O 114: 1.64 -1.11 -1.84; O 125: 1.28 1.74 1.74; O 100: -1.63 -1.94 -1.18; O 106: -1.11 -1.61 2.03; Zn 53: -0.16 -1.68 -2.49; O 96: 2.02 2.13 -1.24; O 157: 2.73 -0.83 1.21; O 142: 1.14 -2.94 0.72; In 7: 1.65 0.81 -2.81; O 91: -2.53 1.21 -1.98; O 77: -0.19 3.52 -1.44; O 94: -0.17 -0.06 -3.67; O 108: -3.65 -0.46 0.80; Zn 37: 3.06 0.84 2.04; In 9: -0.75 -3.71 0.98", "atoms": [{"line": "O 1s of atom 97", "is": "the most changed O within 4 Å", "neighbours_(and_how_many_O_each_metal_has)": "In at 2.09 Å (4 O), In at 2.31 Å (4 O), In at 2.31 Å (6 O), In at 2.43 Å (6 O)", "from_the_defect_Å": 2.53, "in_the_perfect_film": "In at 2.07 Å (5 O), In at 2.16 Å (6 O), In at 2.20 Å (6 O)", "moved_from_there_Å": 0.32, "initial-state_shift_in_r²SCAN_eV": 0.43, "of_which_the_change_from_the_perfect_film_eV": 0.66, "shift_with_the_hole_eV": {"r²SCAN": 0.13, "LAK": 0.16, "HSE06": 0.17}}, {"line": "Zn 2p of atom 40", "is": "the nearest metal to an H on metal", "neighbours": "O at 1.90, 1.91 and 1.95 Å; H at 1.69 Å; nearest metal Zn at 2.96 Å", "from_the_defect_Å": 1.69, "in_the_perfect_film": "O at 1.91, 1.92, 1.94 and 1.97 Å; nearest metal Zn at 2.93 Å", "moved_from_there_Å": 0.07, "initial-state_shift_in_r²SCAN_eV": 0.87, "of_which_the_change_from_the_perfect_film_eV": 0.86, "shift_with_the_hole_eV": {"r²SCAN": 0.39, "LAK": 0.34, "HSE06": 0.37}}], "other_atoms_within_4_Å": {"columns": "the atom (and its neighbours), its distance from the defect in Å, its initial-state shift in r²SCAN, and the change in that from the perfect film, in eV", "rows": ["In 5 (4 O and 1 H, was 4 O) 2.02 0.65 0.42", "In 11 (4 O and 1 H, was 5 O) 2.15 0.78 0.46", "Zn 51 (4 O) 2.41 0.51 0.44", "O 114 (In2Zn2) 2.70 0.84 0.15", "O 125 (InGaZn2) 2.74 0.60 0.22", "O 100 (InZn2) 2.80 0.34 0.10", "O 106 (In3Zn) 2.82 0.38 0.13", "Zn 53 (4 O) 3.01 0.37 0.00", "O 96 (InGaZn) 3.05 -0.26 0.08", "O 157 (Zn4) 3.10 0.08 0.09", "O 142 (In2Zn2) 3.24 -0.28 -0.02", "In 7 (5 O) 3.25 0.53 0.01", "O 91 (In3Zn) 3.26 0.44 0.07", "O 77 (InGaZn2) 3.58 0.10 -0.04", "O 94 (In2Zn2) 3.58 0.66 0.01", "O 108 (In2Zn2) 3.76 0.13 -0.02", "Zn 37 (4 O) 3.77 -0.63 0.05", "In 9 (5 O) 3.91 0.39 -0.02"]}, "initial-state_shifts_in_r²SCAN_of_the_cell's_89_O": {"mean_change_from_the_perfect_film_of_the_12_within_4_Å_eV": 0.12, "greatest_eV": {"here": 0.84, "at_the_same_sites_in_the_perfect_film": 0.74}, "number_over_+0.8_eV": {"here": 1, "at_the_same_sites_in_the_perfect_film": 0}}, "rough_addition_to_the_shifts_beside_the_defect_if_it_were_alone,_with_no_background_or_free_carriers,_as_a_point_charge_in_the_film's_calculated_static_permittivity_eV": 0.19, "mean_seconds_for_one_hole_on_16_vCPUs,_with_the_last_two_starting_from_r²SCAN's_orbitals": {"the start in PBEsol": 222, "r²SCAN": 356, "LAK": 418, "HSE06": 2442}, "run_times": ["r²SCAN ground state, with core levels and field gradients, in VASP, 2 runs (162 atoms): 599 to 736 s each on 16 vCPUs (AMD EPYC).", "single points with a core hole in r²SCAN, then LAK, then HSE06, in VASP, 2 runs (162 atoms): 3,008 to 3,870 s each on 16 vCPUs (AMD EPYC, Intel Xeon).", "LAK ground state, with core levels and field gradients, in VASP (162 atoms): 739 s on 16 vCPUs (AMD EPYC).", "HSE06 ground state, with core levels and field gradients, in VASP (162 atoms): 3,927 s on 16 vCPUs (AMD EPYC)."]}